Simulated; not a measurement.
{"formula": "AlTaO4", "space_group": "C2/m", "property": "surface energy and band edges", "of": {"face": "(0 0 1)", "termination": "2 O, with Al at 0.25 Å beneath it as cut"}, "method": {"name": "r²SCAN on a slab, with HSE06 for the band edges that are marked so", "program": "dft", "known_error": "In our tests on ten faces, ionisation energies were on average 0.4 eV off in HSE06 and 0.8 in r²SCAN, and up to 1.1 and 1.7 too low (MgO), and seven faces' affinities 0.3 and 0.4 eV off on average, and up to 0.9 and 1.2; the surface energy is untested."}, "notes": ["The band edges are the crystal's own, and leave out the face's states in the gap.", "The cut breaks 8.7 Al–O (1.98 Å) and 8.7 Ta–O (2.27 Å) bonds per nm², for the two new faces together.", "The slab is bare and stoichiometric. A learned potential (PET-OMat) chose its cut and starting positions, from which r²SCAN relaxed it, with its middle held. A reconstruction may have been missed.", "The values leave out spin–orbit coupling.", "The remaining notes are on the crystal's structure and ground state.", "A real form can lie above another if it is made at high pressure or temperature. DFT can also misrank two forms, as r²SCAN puts rutile above anatase, and hcp Co above bcc.", "In a wide-gap oxide of Ti, V, Nb, Ta, Mo or W, the gap in r²SCAN is typically 0 to 15% below the measured edge of absorption, by our tests."], "values": {"surface_energy_J_per_m2": 0.94, "ionisation_energy_eV": 7.56, "electron_affinity_eV": 2.89, "ionisation_energy_hse06_eV": 8.3, "electron_affinity_hse06_eV": 2.52, "gap_at_face_eV": 4.28, "filled_surface_states_above_valence_top_eV": 0.39, "tensile_surface_stress_averaged_over_directions_N_per_m": 4.8, "outer_atoms_move_out_from_slab_middle_A": {"O": 0.02}}, "structure": {"cell": {"a": 12.13, "b": 3.778, "c": 6.457, "beta": 107.69}, "sites": [["Al", "4i", 0.201, 0, 0.3208], ["Ta", "4i", 0.1057, 0, 0.7335], ["O", "4i", 0.0576, 0, 0.3646], ["O", "4i", 0.1414, 0, 0.0261], ["O", "4i", 0.2623, 0, 0.642], ["O", "4i", 0.3585, 0, 0.2975]], "relaxed_in": "r²SCAN", "starting_structure": "a measured one from the Crystallography Open Database", "slab": {"atoms": 36, "thickness_A": 18.5, "surface_cell": {"a": 3.78, "b": 6.35, "gamma": 107.3}}}, "ground_state": {"method": "r²SCAN", "program": "dft", "energy_above_hull_meV_per_atom": 7, "magnetic_order": "none"}, "notes_on_the_results": {"notes": ["The remaining notes are on the crystal's structure and ground state.", "The crystal lies 7 meV per atom above another structure of this formula, a measured one (COD 9004254) in space group Pbcn."]}, "run_times": {"this_property": ["The learned potential PET-OMat, first guess at the structure, which DFT may not use (12 atoms): 11 s on 4 vCPUs (Intel Xeon).", "The learned potential PET-OMat, screening and relaxations of candidate slabs, 3 runs (at most 128 atoms): from 75 s (1 face) to 6.1 min (15 faces) on 16 vCPUs, summing to 8.8 min.", "r²SCAN relaxation in a fixed cell, 6 runs (cell with vacuum): from 17 s (24 atoms, 15 k-points, 3 steps) to 4.8 min (108 atoms, 6 k-points, 7 steps) on 16 vCPUs, summing to 13 min.", "r²SCAN single point, 6 runs: from 10 s (12 atoms, 144 k-points) to 30 s (24 atoms, 36 k-points, cell with vacuum) on 4 vCPUs (Intel Xeon), summing to 2.1 min.", "r²SCAN single point, 6 runs (cell with vacuum): from 12 s (36 atoms, 36 k-points) to 74 s (108 atoms, 8 k-points) on 16 vCPUs, summing to 4.0 min.", "r²SCAN single point with band energies, 3 runs (cell with vacuum): from 21 s (36 atoms, 36 k-points, bands at 32 k-points) to 3.2 min (108 atoms, 8 k-points, bands at 17 k-points) on 16 vCPUs, summing to 6.2 min.", "r²SCAN single point with band energies, 2 runs (12 atoms, bands at 1 k-point): 5 s (36 k-points) and 10 s (72 k-points) on 4 vCPUs (Intel Xeon).", "HSE06 single point with band energies (12 atoms, 36 k-points, bands at 7 k-points): 35 s on 16 vCPUs (AMD EPYC).", "HSE06 single point, 3 runs (cell with vacuum): from 2.0 min (24 atoms, 8 k-points) to 16 min (72 atoms, 4 k-points) on 16 vCPUs (Intel Xeon), summing to 23 min.", "Together these used 15 vCPU-hours.", "These runs were for 3 cuts of its faces together."]}}